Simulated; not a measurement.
{"formula": "C7H6Cl2N4", "space_group": "P2_1/c", "property": "point defect", "of": {"defect": "F on Cl's site", "site": ["Cl", "4e", 0.3892, 0.1036, 0.7794]}, "method": {"name": "r²SCAN+rVV10 supercell at one k-point, searched from several starting structures in PBEsol, corrected for its size, and set against HSE06's band edges", "program": "VASP 6.6.1, with our DFT code for the band edges and the permittivity, and pydefect 0.10.1 for the correction"}, "notes": ["Charges from +2 to −2 were calculated, in a supercell of 228 atoms whose images lie 10.0 Å apart. There, at one mean-value k-point, away from Γ, VASP relaxed 15 defect structures with PBEsol, and then, with r²SCAN+rVV10, the best at each charge that the defect held. A relaxation stops, often at its first step in the second functional, once it is predicted to gain under 4 meV more in the first or 8 meV in the second, and that gain is counted. One that runs out of steps may have up to 50 meV left. The size correction (after Kumagai and Oba) uses a static permittivity of 2.7 to 3.8 by axis. Of two sites it is on the one that is lowest at a charge of 0, by 0.25 eV in PBEsol. Its other charges were started only there, and on another site its levels may differ.", "An electron that might trap itself beside it wasn't sought. Only the nearest neighbours are listed, so longer bonds may be left out. HSE06 often makes so wide a gap too narrow, by a few tenths of an eV or, in the widest, by over 2 eV, so levels may lie further from one edge or both than is given, and one just inside the true gap may be missed. The edges' error also passes into the formation energies of charged states, and of those with a shallow or localised carrier.", "The remaining notes are on the crystal's structure and ground state.", "In a crystal of molecules, the gap in r²SCAN+rVV10 was typically 35 to 45% narrower than by G₀W₀ in our tests."], "caution": "Some of these results are doubtful; see the notes after them.", "structure": {"cell": {"a": 4.127, "b": 10.005, "c": 21.21, "beta": 98.42}, "sites": [["C", "4e", 0.0611, 0.0022, 0.418], ["C", "4e", 0.0725, 0.0125, 0.9248], ["C", "4e", 0.1717, 0.0027, 0.1258], ["C", "4e", 0.1542, 0.1389, 0.4378], ["C", "4e", 0.1704, 0.1426, 0.9438], ["C", "4e", 0.2816, 0.1366, 0.1513], ["C", "4e", 0.3112, 0.6176, 0.6553], ["H", "4e", 0.1573, 0.2154, 0.1216], ["H", "4e", 0.1809, 0.5678, 0.9532], ["H", "4e", 0.2032, 0.0113, 0.5908], ["H", "4e", 0.1988, 0.5719, 0.4496], ["H", "4e", 0.2301, 0.1488, 0.2001], ["H", "4e", 0.5456, 0.1496, 0.1531], ["N", "4e", 0.0108, 0.2481, 0.9107], ["N", "4e", 0.2315, 0.74, 0.6387], ["N", "4e", 0.3879, 0.1742, 0.4842], ["N", "4e", 0.4001, 0.19, 0.9887], ["Cl", "4e", 0.2059, 0.5389, 0.8433], ["Cl", "4e", 0.3892, 0.1036, 0.7794]], "relaxed_in": "r²SCAN+rVV10", "starting_structure": "a measured one from the Crystallography Open Database"}, "values": {"host_band_gap_eV": 3.65, "stable_charges": [0], "transition_levels": [], "formation_energy_with_fermi_level_at_valence_band_top_eV": {"0": 0.43}, "formation_energy_with_fermi_level_in_mid_gap_eV": 0.43, "growth_for_these_energies": {"chemical_potentials_from_elements_at_0_K_eV": {"F": -2.54, "Cl": -0.4}, "in_equilibrium_with": ["the phases into which the crystal would decompose, in its place", "elemental C", "solid C₂Cl₆ from the Materials Project", "solid CF₄ from the Materials Project"]}}, "ground_state": {"method": "r²SCAN+rVV10", "program": "our DFT code", "energy_above_hull_meV_per_atom": 360, "magnetic_order": "none"}, "notes_on_the_results": {"notes": ["Aligned by the mean electrostatic potential, HSE06's valence-band top lies 0.37 eV below r²SCAN+rVV10's, and its conduction-band bottom 0.39 eV above r²SCAN+rVV10's, whose gap is 2.89 eV with the supercell's settings. Unless it is said below, a deep level stays put while those edges move, so its depth changes by that edge's shift.", "The defect is neutral at every Fermi level, with no level in the gap.", "At a charge of 0, it has 1 C at 1.35 Å, where Cl had 1 C at 1.72 Å, and lies 0.4 Å off the site.", "By these energies the crystal can't form from Cl₂, H₂ and N₂ at 1000 K and 1 bar (−1.20 eV for Cl, −0.71 eV for H and −1.03 eV for N), so, of the growths that its competing phases allow, the one that needs the least of those gases is taken, whether or not it is the best. These energies put the crystal 354 meV per atom above its competing phases of other formulas, so it is taken as level with them, which narrows the chemical potentials' range or fixes them.", "No growth is in equilibrium with so unstable a crystal. Its own atoms' chemical potentials are on average 0.35 eV higher than those that are used, and one element's may be many times that, which would shift the formation energies, but not the levels.", "The remaining notes are on the crystal's structure and ground state.", "Its volume ends 6% smaller than in the measured structure from which it began. The calculation leaves out thermal and zero-point expansion."], "on_the_method": {"known_error": "This sort of defect wasn't checked systematically, but donors' levels deeper than 0.1 eV were 0.4 eV from measured ones on average, and anion vacancies' 0.6 eV; formation energies were 0.5 eV off for Schottky and Frenkel pairs, nearly all in halides, and a like calculation of neutral oxygen vacancies was 0.8 eV off."}}, "run_times": {"this_property": ["Our DFT code, r²SCAN single point, 2 runs (76 atoms): 12 s (12 k-points) and 17 s (48 k-points) on 16 vCPUs (Intel Xeon).", "Our DFT code, r²SCAN single point with band energies, 4 runs (76 atoms): from 11 s (12 k-points, bands at 8 k-points) to 31 s (12 k-points, bands at 42 k-points) on 16 vCPUs (Intel Xeon), summing to 70 s.", "Our DFT code, HSE06 single point with band energies (76 atoms, 10 k-points, bands at 2 k-points): 4.5 min on 32 vCPUs (Intel Xeon).", "Our DFT code, r²SCAN DFPT Γ-point phonons, permittivity and Born charges with their ground state (76 atoms, 20 k-points, further k-points of its own for the field's response): 4.7 min on 16 vCPUs (Intel Xeon).", "pydefect, finite-size charge corrections, 11 runs: 3 to 4 s each on 4 vCPUs, summing to 38 s.", "Its runs, timed or not, include those on the perfect crystal, and any on an element, but not those behind its hull of competing phases."]}}